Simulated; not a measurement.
{"formula": "Mg5TeSe4", "space_group": "I-4m2", "property": "surface energy and band edges", "of": {"face": "(0 0 1)", "terminations": ["half a plane of Mg, with Se at 1.45 Å, Mg at 2.90 Å, Se at 4.33 Å, Mg at 5.77 Å, Se at 7.21 Å, Mg at 8.65 Å and Se at 10.09 Å beneath it as cut", "half a plane of Mg, with Te at 1.72 Å beneath it as cut"]}, "method": {"name": "r²SCAN+rVV10 on a slab, with HSE06 for the band edges that are marked so", "program": "dft", "known_error": "In our tests on ten faces, ionisation energies were on average 0.4 eV off in HSE06 and 0.8 in r²SCAN, and up to 1.1 and 1.7 too low (MgO), and seven faces' affinities 0.3 and 0.4 eV off on average, and up to 0.9 and 1.2; the surface energy is untested."}, "notes": ["The band edges are the crystal's own, and leave out the face's states in the gap, which either side may hold.", "The cut leaves half of one plane on each side, and a face that ends in a whole plane can have very different values.", "The cut breaks 5.5 Mg–Se (2.58 Å) and 5.5 Mg–Te (2.75 Å) bonds per nm², for the two new faces together.", "The slab's two sides differ, so its energy and stress are their means, and any pair of numbers is in the order of the terminations.", "The slab is bare and stoichiometric. A learned potential (PET-OMat) chose its cut and starting positions, from which r²SCAN+rVV10 relaxed it, with its middle held. A reconstruction may have been missed.", "The values leave out spin–orbit coupling.", "The remaining notes are on the crystal's structure and ground state.", "The gap in r²SCAN+rVV10 is typically 20 to 30% too narrow, by our tests."], "caution": "Some of these results are doubtful; see the notes after them.", "structure": {"cell": {"a": 4.274, "c": 29.988}, "sites": [["Mg", "2a", 0, 0, 0], ["Mg", "4e", 0, 0, 0.1925], ["Mg", "4e", 0, 0, 0.4041], ["Te", "2c", 0, 0.5, 0.25], ["Se", "4f", 0, 0.5, 0.048], ["Se", "4f", 0, 0.5, 0.6441]], "relaxed_in": "r²SCAN+rVV10", "starting_structure": "a calculated one, made by putting other elements into a structure from the Materials Project or the Crystallography Open Database and relaxing it with the learned potential PET-OMat", "slab": {"atoms": 40, "thickness_A": 30.0, "surface_cell": {"a": 6.04, "b": 6.04, "gamma": 90.0}}}, "values": {"mean_surface_energy_J_per_m2": 0.84, "ionisation_energy_eV": [5.52, 5.17], "electron_affinity_eV": [3.03, 2.68], "ionisation_energy_hse06_eV": [5.77, 5.41], "electron_affinity_hse06_eV": [2.97, 2.61], "filled_surface_states_above_valence_top_eV": 0.2, "mean_tensile_surface_stress_averaged_over_directions_N_per_m": -0.4, "outer_atoms_move_out_from_slab_middle_A": [{"Mg": -1.28}, {"Mg": -1.29}]}, "ground_state": {"method": "r²SCAN+rVV10", "program": "dft", "energy_above_hull_meV_per_atom": 30, "magnetic_order": "none"}, "notes_on_the_results": {"notes": ["Relaxing moves Mg atoms by up to 1.3 Å, so the values are of a face that has rearranged, and may no longer end as it was cut.", "Another cut of this face gives 0.93 J/m²."]}, "run_times": {"this_property": ["The learned potential PET-OMat, first guess at the structure, which DFT may not use (10 atoms): 9 s on 4 vCPUs (AMD EPYC).", "The learned potential PET-OMat, screening and relaxations of candidate slabs, 4 runs (at most 128 atoms): from 38 s (1 face) to 7.7 min (14 faces) on 16 vCPUs (AMD EPYC), summing to 11 min.", "r²SCAN+rVV10 relaxation in a fixed cell, 2 runs (50 atoms, cell with vacuum, 4 steps): 1.7 min (4 k-points) and 2.1 min (3 k-points) on 4 vCPUs (Intel Xeon 6975P-C).", "r²SCAN+rVV10 single point, 4 runs: from 16 s (10 atoms, 48 k-points) to 81 s (50 atoms, 5 k-points, cell with vacuum) on 4 vCPUs, summing to 3.1 min.", "r²SCAN+rVV10 relaxation in a fixed cell, 6 runs (cell with vacuum): from 12 s (20 atoms, 9 k-points, 5 steps) to 78 s (80 atoms, 4 k-points, 5 steps) on 16 vCPUs (AMD EPYC), summing to 3.6 min.", "r²SCAN+rVV10 single point, 15 runs: from 13 s (20 atoms, 16 k-points, cell with vacuum) to 3.0 min (50 atoms, 52 k-points, cell with vacuum) on 16 vCPUs (AMD EPYC), summing to 14 min.", "r²SCAN+rVV10 single point, 5 runs: from 15 s (20 atoms, 4 k-points, cell with vacuum) to 40 s (20 atoms, 16 k-points, cell with vacuum) on 4 vCPUs (AMD EPYC), summing to 1.9 min.", "r²SCAN+rVV10 single point with band energies, 4 runs (cell with vacuum): from 46 s (40 atoms, 16 k-points, bands at 20 k-points) to 3.2 min (80 atoms, 5 k-points, bands at 15 k-points) on 16 vCPUs (AMD EPYC), summing to 6.8 min.", "r²SCAN+rVV10 single point with band energies, 2 runs (10 atoms, bands at 1 k-point): 7 s (25 k-points) and 10 s (49 k-points) on 4 vCPUs (AMD EPYC).", "HSE06 single point with band energies (10 atoms, 49 k-points, bands at 3 k-points): 36 s on 16 vCPUs (AMD EPYC).", "HSE06 single point, 4 runs (cell with vacuum): from 20 s (20 atoms, 4 k-points) to 2.4 min (50 atoms, 3 k-points) on 16 vCPUs (AMD EPYC), summing to 4.5 min.", "Together these used 11 vCPU-hours.", "These runs were for 6 cuts of its faces together."]}}